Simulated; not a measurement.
{"formula": "Ra3MgTaNbO9", "space_group": "P3m1", "property": "spin–orbit splittings at the band edges", "method": {"name": "r²SCAN with spin–orbit coupling", "program": "dft", "known_error": "In our tests on 11 semiconductors with no atom heavier than tellurium, r²SCAN's split-off energies were typically 5% under the measured ones (in Carrier and Wei, arXiv:cond-mat/0403409), while its gaps are usually too narrow, and its spin splittings have had only one test against measurement (Sakano et al., arXiv:1205.3005)."}, "notes": ["The bands, and so the gap, were made self-consistent with spin–orbit coupling, with no atom moved.", "The remaining notes are on the crystal's structure and ground state.", "Nearly all the compounds of Ra from which the hull is built are copies of like elements' compounds, so a missing competing phase is likelier than usual.", "In a wide-gap oxide of Ti, V, Nb, Ta, Mo or W, the gap in r²SCAN is typically 0 to 15% below the measured edge of absorption, by our tests."], "values": {"r²SCAN_gap_without_the_coupling_eV": 3.56, "r²SCAN_gap_with_the_coupling_eV": 3.49, "valence_top_at": "Γ", "conduction_bottom_at": "Γ", "valence_spin_splitting_meV": 0, "valence_spin_splitting_coefficient_α_eV_Å": "under 0.05", "conduction_split_off_energy_eV": 0.13, "conduction_spin_splitting_meV": 1, "conduction_spin_splitting_coefficient_α_eV_Å": "under 0.05"}, "structure": {"cell": {"a": 5.866, "c": 7.201}, "sites": [["Ra", "1a", 0, 0, 0], ["Ra", "1b", "1/3", "2/3", 0.3355], ["Ra", "1c", "2/3", "1/3", 0.6672], ["Mg", "1a", 0, 0, 0.5039], ["Ta", "1b", "1/3", "2/3", 0.8249], ["Nb", "1c", "2/3", "1/3", 0.1785], ["O", "3d", 0.1736, 0.8264, 0.6767], ["O", "3d", 0.499, 0.501, 0.9993], ["O", "3d", 0.8262, 0.1738, 0.3228]], "relaxed_in": "r²SCAN", "starting_structure": "a guess, made by putting other elements into another crystal's structure, with its cell estimated from like compounds, by learned potentials and a fit to DFT's volumes"}, "ground_state": {"method": "r²SCAN", "program": "dft", "energy_above_hull_meV_per_atom": 0, "magnetic_order": "none"}, "notes_on_the_results": {"notes": ["Without the coupling, the conduction edge at Γ has three levels within 166 meV. With it, the second pair of levels there lies 161 meV higher than the first, and the third 236 meV higher. That fits one threefold level which the crystal field has split, with a split-off energy of 129 meV, though the levels' orbitals weren't examined.", "Without the coupling, the valence edge isn't a threefold level that lies clear of the other bands, so it gets no split-off energy.", "Spins at the valence edge: the band's two branches lie within 1 meV of each other. Near Γ they have no splitting that is linear in k, or one with a coefficient under 0.05 eV Å.", "Spins at the conduction edge: the band's two branches lie within 1 meV of each other. Near Γ they have no splitting that is linear in k, or one with a coefficient under 0.05 eV Å. The fit gives about 0.048, which is too small to be resolved here."]}, "run_times": {"this_property": ["r²SCAN+SOC single point with band energies (15 atoms, 4×4×4 k-mesh, with a search for the band edges over many further k-points): 5.7 min on 16 vCPUs (Intel Xeon)."]}}